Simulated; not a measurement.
{"formula": "RbSnSe2S", "space_group": "P-1", "property": "electric field gradients and quadrupole couplings", "method": {"name": "r²SCAN+rVV10", "program": "dft", "known_error": "In our tests on 74 crystals, 83 quadrupole couplings of various elements lay typically 10% from the measured ones, and within 25% four times in five, though small ones can be far off."}, "notes": ["The gradients are for atoms at rest. Vzz is the tensor's principal value of largest size. A coupling is the size of eQVzz/h, for the isotope's tabulated quadrupole moment Q (Stone, IAEA, INDC(NDS)-0833, 2021). A site's number counts its element's sites in the structure's order.", "Spin–orbit coupling is left out, which can move the gradients at and beside Sn. In our tests it moved some heavy elements' by next to nothing, and Bi's in Bi₂Se₃ by over half.", "The remaining notes are on the crystal's structure and ground state.", "The gap in r²SCAN+rVV10 is typically 20 to 30% too narrow, by our tests."], "caution": "Some of these results are doubtful; see the notes after them.", "structure": {"cell": {"a": 6.879, "b": 6.612, "c": 8.004, "alpha": 93.5, "beta": 115.84, "gamma": 109.03}, "sites": [["Rb", "2i", 0.2483, 0.1803, 0.3806], ["Sn", "2i", 0.2216, 0.5214, 0.93], ["Se", "2i", 0.1874, 0.6366, 0.6155], ["Se", "2i", 0.3236, 0.1854, 0.9421], ["S", "2i", 0.2264, 0.6768, 0.2157]], "relaxed_in": "r²SCAN+rVV10", "starting_structure": "a calculated one from the Open Quantum Materials Database"}, "values": {"sites": {"Rb": {"Vzz_1e21_V_per_m2": 2.06, "asymmetry": 0.12, "Vzz_axis": "at 79° to its shortest bond (to S)", "isotope": "87Rb", "quadrupole_coupling_size_MHz": 6.66, "highest_NQR_line_MHz": 3.34}, "Sn": {"Vzz_1e21_V_per_m2": -6.09, "asymmetry": 0.73}, "Se1": {"Vzz_1e21_V_per_m2": 48.0, "asymmetry": 1.0}, "Se2": {"Vzz_1e21_V_per_m2": -26.5, "asymmetry": 0.9}, "S": {"Vzz_1e21_V_per_m2": -11.2, "asymmetry": 0.98, "isotope": "33S", "quadrupole_coupling_size_MHz": 18.8, "highest_NQR_line_MHz": 10.8}}}, "ground_state": {"method": "r²SCAN+rVV10", "program": "dft", "energy_above_hull_meV_per_atom": 2, "magnetic_order": "none"}, "notes_on_the_results": {"notes": ["Where the asymmetry is near 1, Vzz's sign and axis say little."]}, "run_times": {"this_property": ["r²SCAN+rVV10 single point with electric field gradients (10 atoms, 144 k-points): 17 s on 16 vCPUs (Intel Xeon)."]}}